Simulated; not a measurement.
{"formula": "ScTi2W", "space_group": "P4/mmm", "property": "a calculation that gave no result", "of": {"calculation": "magnetocrystalline anisotropy", "settings": {"functional": "r2SCAN", "self-consistent": false}}, "method": {"name": "magnetocrystalline anisotropy, for the crystal as relaxed in r²SCAN", "program": "dft"}, "notes": ["The remaining notes are on the crystal's structure and ground state.", "r²SCAN can give a metal moments that are too large, or that the real one lacks, and can choose the wrong order."], "caution": "The crystal's structure or ground state is in some doubt; see the notes after the results.", "structure": {"cell": {"a": 3.272, "c": 6.932}, "sites": [["Sc", "1a", 0, 0, 0], ["Ti", "2h", 0.5, 0.5, 0.2957], ["W", "1b", 0, 0, 0.5]], "relaxed_in": "r²SCAN", "starting_structure": "a calculated one from the Alexandria database"}, "ground_state": {"method": "r²SCAN", "program": "dft", "energy_above_hull_meV_per_atom": 114, "magnetic_order": "ferromagnetic", "kind_of_order_is_decided_in_this_method": false}, "notes_on_the_results": {"notes": ["The anisotropy is not settled, since the spins' response to spin–orbit coupling could not be solved.", "The remaining notes are on the crystal's structure and ground state.", "The magnetic order is undecided, since the lowest states are too close to rank with confidence."]}, "run_times": {"this_calculation": ["r²SCAN single point with force-theorem magnetic anisotropy, stopped by an error (4 atoms, 486 k-points, spin-polarised): 9 s on 16 vCPUs (Intel Xeon)."]}}